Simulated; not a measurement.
{"material": "amorphous SiO₂/largely crystalline HfO₂ with an oxide layer of 75% Ba and 25% Lu", "family": "dipole layers between amorphous silica and largely crystalline hafnia", "design": {"dopant": "Ba", "codopant": "Lu", "share": 25}, "added_cations_1e14_per_cm2": {"Ba": 5.44, "Lu": 1.81}, "method": "Learned potentials made this structure. NEP89 quenched the two films, and PET-MAD relaxed them, and then, with every mass set to 25 u, melted the middle of the stack at 5000 K, held it at 3200 K for 4.5 ps, cooled it to 1400 K in 9 ps and then to 100 K, and relaxed it. r²SCAN at 500 eV (PAW, Γ point, dipole correction) then relaxed it for up to 12 steps, towards 0.12 eV/Å. Atoms tagged 0 stayed where the potentials put them, and those tagged 2 moved as one body. The undoped stacks' and crystalline oxides' values were calculated beforehand in the DFT code, with the same PAW files. A threshold shift is the vacuum step of a blank, which is the same stack with a layer of HfO₂, less this stack's.", "check_against_measurements": "This method missed its check: for six elements, differences between mean shifts were 0.32 V off, where 0.25 was allowed and predicting no change gives 0.44. That supports a large change's direction, and not its size. The other quantities are unchecked. No measured shift was compared for Ba. No measured shift was compared for Lu.", "limits": "There is no silicon channel, gate metal or fixed charge, and the layer was put at the interface by hand. The potentials have no explicit long-range electrostatics. PET-MAD's energies favour large dipoles more than r²SCAN's do, so it probably exaggerates differences between layers. The slab's free faces can set its gap. The melt's height is fixed by an assumed volume for each oxide, which the added thickness mostly repeats.", "note": "This is one small glass. Its step scatters from glass to glass by 0.6 to 1.2 V, depending on the layer, so only the mean of many is a prediction. A state's shares are as the DFT code divides it among the atoms, and another division would give other shares.", "zero_of_the_shifts": "The blank only adds HfO₂ to HfO₂, which should shift nothing, yet its vacuum step lies 0.26 ± 0.05 V from that of the stack with no layer, for an unknown cause. So the zero of these shifts is unsure by about that much, and those from the blank were mostly more negative than the measured ones.", "threshold_shift_of_all_cells_V": {"mean": -1.091, "standard_error": 0.083, "cells": 128, "mean_from_the_stack_with_no_layer": -0.827}, "r2SCAN": {"vacuum_step_hafnia_less_silica_eV": -0.035, "slab_gap_eV": 4.109, "highest_filled_state_shares": {"O": 0.94, "Si": 0.0, "Hf": 0.03, "Ba": 0.01, "Lu": 0.02}, "lowest_empty_state_shares": {"O": 0.65, "Si": 0.19, "Hf": 0.04, "Ba": 0.11, "Lu": 0.01}, "threshold_shift_V": -1.61, "largest_force_left_eV_per_angstrom": 0.066, "dopants": {"Ba": {"effective_coordination_number": 6.0, "oxygen_bond_angstrom": 2.715, "share_of_its_oxygens_on_Si": 0.47, "share_of_its_oxygens_on_Hf": 0.66}, "Lu": {"effective_coordination_number": 5.04, "oxygen_bond_angstrom": 2.21, "share_of_its_oxygens_on_Si": 0.08, "share_of_its_oxygens_on_Hf": 0.92}}, "Si_O_Si_bridges": 44, "oxygens_on_one_Si": 8, "O_O_bonds": 0}, "structure_from_the_learned_potentials": {"cell_angstrom": [10.5, 10.5, 30.0], "elements": "O O O O O O Si Si Si O O O Si O Si Si Si Si O O O O O Si O O O Si O O Si O O O Si O O O Si O O Si O O O O O Si Si O Si O O O O O Si O O Si O Si O Si Si Si O O Si O O O O Hf Hf O Hf Hf O O Hf O O O Hf O O O O O O O Hf O Hf O O O O O Hf Hf O O O Hf Hf Hf O Hf O Hf O O O Hf O Hf O O O O O Hf O O O O O Hf O O Hf O Hf O O O Hf O O Hf Hf O O O Ba O Lu O Lu Ba Ba O O O Ba O Ba Ba O", "tags": "11001100000011010001100001110101101101101100000100001011100001010101011112222112122221212122212121222122211211112112121221211112221211111111221211111111111111111", "positions_angstrom": [[0.089, 3.702, 10.241], [2.943, 5.193, 10.707], [2.245, 6.961, 6.215], [9.739, 0.756, 5.429], [9.819, 1.276, 10.202], [7.803, 10.038, 9.624], [4.377, 3.445, 6.997], [8.325, 4.834, 6.777], [2.793, 5.748, 7.144], [3.972, 4.904, 6.364], [1.731, 2.239, 9.067], [9.006, 8.667, 5.756], [5.498, 1.0, 12.309], [10.169, 2.514, 15.659], [6.05, 4.673, 9.005], [9.245, 10.272, 10.518], [5.438, 9.182, 6.833], [8.047, 7.608, 6.554], [8.058, 1.578, 7.2], [1.452, 1.816, 11.659], [3.918, 7.58, 11.018], [2.16, 9.079, 7.966], [0.265, 2.458, 7.005], [9.608, 6.411, 8.788], [4.755, 3.789, 8.557], [6.949, 3.977, 10.149], [2.743, 6.352, 13.072], [3.74, 7.645, 12.711], [3.973, 8.956, 6.158], [6.335, 4.985, 12.583], [6.451, 1.424, 7.077], [5.976, 0.105, 13.522], [1.42, 0.703, 16.742], [10.213, 9.863, 7.636], [9.877, 4.731, 11.223], [6.511, 2.305, 12.109], [1.187, 9.284, 5.558], [5.471, 6.012, 9.732], [2.498, 2.13, 12.863], [9.506, 5.06, 7.89], [9.333, 6.03, 10.354], [1.21, 2.044, 15.782], [5.422, 9.258, 8.476], [1.712, 4.614, 7.616], [3.032, 2.526, 6.883], [6.487, 8.022, 6.427], [5.645, 2.652, 6.365], [3.87, 6.344, 9.976], [9.346, 2.083, 6.339], [3.34, 6.514, 8.456], [2.411, 8.58, 6.43], [6.914, 4.845, 7.624], [3.071, 8.962, 13.212], [8.411, 7.38, 8.162], [0.064, 9.368, 10.035], [8.82, 9.856, 11.99], [0.657, 2.182, 10.297], [0.404, 7.352, 8.559], [8.251, 6.157, 5.84], [1.647, 2.975, 7.638], [6.047, 0.08, 6.274], [2.253, 5.123, 12.183], [5.942, 1.275, 8.61], [7.051, 3.803, 11.783], [10.173, 9.781, 6.015], [6.197, 10.405, 9.435], [8.738, 3.546, 5.856], [5.552, 0.068, 10.912], [0.667, 8.96, 8.58], [2.612, 3.76, 12.963], [8.685, 4.049, 12.063], [3.97, 1.558, 12.54], [2.184, 3.078, 16.577], [2.036, 4.451, 23.039], [9.033, 4.445, 23.045], [0.284, 0.31, 22.747], [0.289, 7.034, 24.14], [7.367, 3.273, 20.187], [5.642, 9.141, 17.103], [7.287, 5.56, 22.76], [6.528, 5.98, 14.428], [7.287, 0.311, 22.754], [5.538, 5.891, 24.571], [0.268, 3.031, 22.556], [3.785, 1.782, 24.14], [8.97, 4.393, 20.919], [2.034, 0.642, 24.557], [3.632, 0.333, 19.508], [5.533, 3.079, 24.524], [9.176, 5.375, 16.965], [2.044, 8.334, 24.503], [3.803, 8.284, 22.552], [0.28, 1.783, 24.139], [9.183, 9.461, 20.941], [3.794, 7.036, 24.14], [7.507, 9.866, 18.958], [9.04, 8.332, 24.517], [7.123, 4.437, 18.604], [2.04, 5.895, 24.563], [2.027, 3.081, 24.506], [5.539, 9.696, 23.036], [8.671, 5.773, 18.8], [9.036, 0.636, 24.565], [3.788, 0.311, 22.745], [5.544, 8.333, 24.515], [7.46, 8.502, 20.354], [5.298, 7.315, 17.859], [5.539, 4.446, 23.048], [1.654, 7.084, 16.162], [3.667, 8.722, 20.282], [2.095, 4.344, 20.966], [2.74, 1.664, 18.177], [5.53, 0.636, 24.563], [7.105, 4.247, 15.291], [5.475, 4.168, 20.916], [7.283, 1.782, 24.147], [0.471, 8.233, 18.656], [9.035, 9.696, 23.038], [2.316, 6.915, 20.316], [9.042, 5.889, 24.569], [3.793, 3.032, 22.559], [9.017, 7.023, 20.417], [3.791, 5.558, 22.755], [1.86, 6.865, 18.025], [5.545, 9.454, 20.926], [3.733, 3.161, 19.18], [6.264, 1.687, 19.697], [9.026, 3.08, 24.523], [7.281, 3.029, 22.562], [2.037, 9.7, 23.032], [3.396, 8.286, 18.246], [0.285, 5.557, 22.754], [3.786, 5.215, 20.118], [1.865, 9.376, 20.963], [0.405, 7.793, 20.577], [7.46, 1.305, 16.791], [1.164, 2.053, 19.418], [7.219, 7.222, 18.629], [0.31, 3.661, 20.179], [8.025, 7.155, 14.1], [0.283, 8.282, 22.554], [7.291, 7.036, 24.146], [6.13, 0.435, 17.931], [7.293, 8.281, 22.557], [9.077, 2.78, 19.042], [3.62, 5.659, 18.164], [4.68, 3.867, 16.513], [5.206, 7.302, 13.329], [8.417, 3.32, 16.713], [0.59, 5.256, 12.191], [4.432, 1.888, 20.739], [10.374, 6.028, 14.844], [3.408, 9.584, 15.552], [4.442, 1.277, 17.067], [4.937, 6.988, 19.998], [1.901, 1.63, 14.297], [7.044, 7.793, 11.538], [5.455, 6.393, 16.12], [8.117, 10.215, 14.505], [9.893, 0.245, 18.679], [0.359, 5.38, 19.087]]}, "structure_after_r2SCAN": {"cell_angstrom": [10.5, 10.5, 30.0], "elements": "O O O O O O Si Si Si O O O Si O Si Si Si Si O O O O O Si O O O Si O O Si O O O Si O O O Si O O Si O O O O O Si Si O Si O O O O O Si O O Si O Si O Si Si Si O O Si O O O O Hf Hf O Hf Hf O O Hf O O O Hf O O O O O O O Hf O Hf O O O O O Hf Hf O O O Hf Hf Hf O Hf O Hf O O O Hf O Hf O O O O O Hf O O O O O Hf O O Hf O Hf O O O Hf O O Hf Hf O O O Ba O Lu O Lu Ba Ba O O O Ba O Ba Ba O", "tags": "11001100000011010001100001110101101101101100000100001011100001010101011112222112122221212122212121222122211211112112121221211112221211111111221211111111111111111", "positions_angstrom": [[0.09, 3.738, 10.197], [2.975, 5.216, 10.652], [2.245, 6.961, 6.215], [9.739, 0.756, 5.429], [9.808, 1.308, 10.131], [7.841, 10.043, 9.523], [4.377, 3.445, 6.997], [8.325, 4.834, 6.777], [2.793, 5.748, 7.144], [3.972, 4.904, 6.364], [1.731, 2.239, 9.067], [9.006, 8.667, 5.756], [5.518, 1.058, 12.231], [10.52, 2.684, 15.497], [6.05, 4.673, 9.005], [9.245, 10.31, 10.471], [5.438, 9.182, 6.833], [8.047, 7.608, 6.554], [8.058, 1.578, 7.2], [1.402, 1.864, 11.645], [3.928, 7.639, 10.926], [2.16, 9.079, 7.966], [0.265, 2.458, 7.005], [9.608, 6.411, 8.788], [4.755, 3.789, 8.557], [6.986, 3.965, 10.099], [2.784, 6.422, 12.987], [3.766, 7.737, 12.614], [3.973, 8.956, 6.158], [6.356, 5.057, 12.445], [6.451, 1.424, 7.077], [5.833, 0.238, 13.54], [1.79, 0.937, 16.635], [10.213, 9.863, 7.636], [9.904, 4.751, 11.217], [6.57, 2.33, 12.074], [1.187, 9.284, 5.558], [5.494, 6.029, 9.694], [2.582, 2.186, 12.713], [9.506, 5.06, 7.89], [9.344, 6.053, 10.354], [1.55, 2.229, 15.626], [5.422, 9.258, 8.476], [1.712, 4.614, 7.616], [3.032, 2.526, 6.883], [6.487, 8.022, 6.427], [5.645, 2.652, 6.365], [3.899, 6.369, 9.951], [9.346, 2.083, 6.339], [3.34, 6.514, 8.456], [2.411, 8.58, 6.43], [6.914, 4.845, 7.624], [3.048, 9.048, 13.048], [8.411, 7.38, 8.162], [0.074, 9.39, 10.029], [8.781, 9.931, 11.932], [0.638, 2.213, 10.274], [0.404, 7.352, 8.559], [8.251, 6.157, 5.84], [1.647, 2.975, 7.638], [6.047, 0.08, 6.274], [2.3, 5.168, 12.127], [5.942, 1.275, 8.61], [7.09, 3.83, 11.738], [10.173, 9.781, 6.015], [6.231, 10.402, 9.407], [8.738, 3.546, 5.856], [5.665, 0.038, 10.908], [0.667, 8.96, 8.58], [2.689, 3.804, 12.861], [8.717, 4.051, 12.037], [4.0, 1.647, 12.195], [2.553, 3.301, 16.32], [2.459, 4.841, 22.711], [9.456, 4.834, 22.717], [0.707, 0.699, 22.419], [0.712, 7.424, 23.812], [7.773, 3.707, 19.863], [6.127, 9.487, 16.71], [7.71, 5.95, 22.432], [6.73, 6.152, 14.213], [7.71, 0.7, 22.426], [5.961, 6.28, 24.243], [0.691, 3.421, 22.228], [4.208, 2.171, 23.812], [9.397, 4.77, 20.592], [2.457, 1.031, 24.229], [4.103, 0.681, 19.255], [5.956, 3.469, 24.196], [9.57, 5.746, 16.568], [2.467, 8.724, 24.175], [4.226, 8.673, 22.224], [0.703, 2.172, 23.811], [9.602, 9.828, 20.606], [4.217, 7.426, 23.811], [7.891, 10.196, 18.639], [9.463, 8.721, 24.189], [7.511, 4.856, 18.274], [2.463, 6.284, 24.235], [2.45, 3.471, 24.178], [5.962, 10.086, 22.707], [9.1, 6.154, 18.418], [9.459, 1.026, 24.237], [4.211, 0.7, 22.417], [5.967, 8.722, 24.187], [7.886, 8.845, 20.035], [5.721, 7.691, 17.566], [5.962, 4.835, 22.72], [2.086, 7.528, 15.872], [4.091, 9.102, 19.989], [2.491, 4.751, 20.639], [3.113, 1.958, 17.971], [5.953, 1.026, 24.235], [7.394, 4.491, 15.049], [5.912, 4.562, 20.586], [7.706, 2.172, 23.819], [0.877, 8.624, 18.325], [9.458, 10.085, 22.71], [2.726, 7.31, 19.993], [9.465, 6.279, 24.241], [4.216, 3.422, 22.23], [9.447, 7.388, 20.062], [4.214, 5.948, 22.427], [2.274, 7.247, 17.732], [5.978, 9.834, 20.602], [4.124, 3.495, 18.917], [6.72, 2.09, 19.373], [9.449, 3.469, 24.195], [7.704, 3.419, 22.234], [2.46, 10.09, 22.704], [3.846, 8.672, 17.938], [0.708, 5.947, 22.426], [4.188, 5.6, 19.825], [2.282, 9.775, 20.63], [0.814, 8.204, 20.252], [7.773, 1.655, 16.524], [1.55, 2.398, 19.195], [7.652, 7.597, 18.276], [0.727, 4.063, 19.848], [8.156, 7.377, 13.767], [0.706, 8.672, 22.226], [7.714, 7.426, 23.818], [6.484, 0.778, 17.678], [7.716, 8.67, 22.229], [9.487, 3.244, 18.656], [4.0, 6.015, 17.889], [5.064, 4.125, 16.369], [5.255, 7.423, 13.187], [8.821, 3.632, 16.423], [0.636, 5.291, 12.147], [4.904, 2.256, 20.46], [10.71, 6.732, 14.535], [3.733, 9.866, 15.308], [4.792, 1.572, 16.819], [5.378, 7.362, 19.685], [2.172, 1.652, 14.178], [7.076, 7.862, 11.366], [5.791, 6.679, 15.892], [7.987, 10.187, 14.513], [10.233, 0.658, 18.389], [0.788, 5.765, 18.708]]}, "run_times": ["melt and quench of 2 cells with the learned potential PET-MAD, 64 runs (161 atoms): 1,954 to 5,116 s each on 4 vCPUs (AMD EPYC, Intel Xeon).", "r²SCAN relaxation, 128 runs (161 atoms): 110 to 1,022 s each on 16 vCPUs (AMD EPYC, Intel Xeon).", "HSE06 single point, 4 runs (161 atoms): 421 to 685 s each on 16 vCPUs (AMD EPYC, Intel Xeon)."]}